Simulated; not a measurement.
{"formula": "Ir5PdAl6", "space_group": "Cmmm", "property": "relaxed structure and formation energy", "method": {"name": "r²SCAN", "program": "our DFT code", "known_error": "On alloys and other crystals with few anions or none in our tests, it missed measured formation enthalpies by 0.05 eV per atom and volumes by 1.5% on average. Its competing phases and elements may have used any of our builds. Put on one zero, their energies agreed within 0.13 meV per atom in nine of ten, but about one magnetic run in fifty ended in another state."}, "notes": ["A learned potential took the relaxation's first steps, and DFT finished it. No distortion of lower symmetry was looked for, except any that an order of spins or orbitals brings, so the crystal may be unstable against one.", "The values with spin–orbit coupling rest on a further run, with no atom moved. All the others leave it out. In our tests on six compounds, our DFT code and VASP differed by 0.01 eV per atom on average in the coupling's effect on the formation energy.", "The hull is built from a list of measured and predicted phases of these elements, in the same method. Most of those were relaxed by a learned potential and then loosely by DFT, which in a few left the potential's cell as it was.", "In our tests the cohesive energies of 22 transition metals missed by 0.4 eV per atom on average, and a compound carries its elements' errors in proportion.", "The states at the Fermi level are averaged over about 0.1 eV.", "A label such as Ir1 counts that element's sites, in the structure's order.", "The formation energy is relative to fcc Ir, fcc Pd (ferromagnetic in r²SCAN, unlike the real metal; the moments lower that metal by about 10 meV per Pd atom) and fcc Al.", "Our list of phases has no other structure of this formula, so none was compared."], "structure": {"cell": {"a": 4.272, "b": 12.819, "c": 5.94}, "sites": [["Ir", "2a", 0, 0, 0], ["Ir", "4i", 0, 0.3338, 0], ["Ir", "4j", 0, 0.3335, 0.5], ["Pd", "2d", 0, 0, 0.5], ["Al", "4l", 0, 0.5, 0.2512], ["Al", "8n", 0, 0.1675, 0.2513]], "relaxed_in": "r²SCAN", "before_relaxation": {"source": "a calculated one from the Alexandria database", "space_group": "Cmmm", "cell": {"a": 4.315, "b": 12.961, "c": 5.958}, "sites": [["Ir", "2a", 0, 0, 0], ["Ir", "4i", 0, 0.3338, 0], ["Ir", "4j", 0, 0.3337, 0.5], ["Pd", "2d", 0, 0, 0.5], ["Al", "4l", 0, 0.5, 0.2512], ["Al", "8n", 0, 0.1676, 0.2508]]}}, "values": {"formation_energy_eV_per_atom": -0.987, "energy_above_hull_meV_per_atom": 32, "cohesive_energy_eV_per_atom": 6.09, "band_gap_eV": 0.0, "states_at_fermi_level_per_eV_per_atom": 0.29, "unenhanced_sommerfeld_coefficient_mJ_per_K2_per_mol_of_atoms": 0.69, "density_g_per_cm3": 12.55, "volume_Å3_per_atom": 13.55, "magnetic_order": "none", "formation_energy_with_spin_orbit_eV_per_atom": -0.962, "band_gap_with_spin_orbit_eV": 0.0, "states_at_fermi_level_with_spin_orbit_per_eV_per_atom": 0.28, "dimensions_of_bonding": 3, "is_polar": false, "nearest_neighbours_Å": {"Ir–Al": 2.59, "Pd–Al": 2.6}, "neighbours": {"Ir1": "8 Al at 2.61 Å, 2 Pd at 2.97 Å and 4 Ir at 3.02 Å", "Ir2": "8 Al (4 at 2.60 and 4 at 2.61 Å) and 6 Ir (2 at 2.97, 2 at 3.02 and 2 at 3.03 Å)", "Ir3": "8 Al (2 at 2.59 and 6 at 2.60 Å), 4 Ir (2 at 2.97 and 2 at 3.02 Å) and 2 Pd at 3.02 Å", "Pd": "8 Al (4 at 2.60 and 4 at 2.61 Å) and 6 Ir (2 at 2.97 and 4 at 3.02 Å)", "Al1": "6 Ir (4 at 2.60 and 2 at 2.61 Å), 2 Pd at 2.60 Å and 6 Al (1 at 2.96, 1 at 2.98 and 4 at 3.03 Å)", "Al2": "7 Ir (1 at 2.59, 3 at 2.60 and 3 at 2.61 Å), 1 Pd at 2.61 Å and 6 Al at 2.95 to 3.03 Å"}, "lowest_mixture_of_other_formulas": [{"formula": "IrAl", "space_group": "Pm-3m", "share_of_atoms": 0.833, "formation_energy_eV_per_atom": -1.037, "structure_is_from": "the Materials Project"}, {"formula": "PdAl", "space_group": "P2_13", "share_of_atoms": 0.167, "formation_energy_eV_per_atom": -0.926, "structure_is_from": "the Materials Project"}], "energy_above_that_mixture_meV_per_atom": 32}, "notes_on_the_results": {"notes": ["No lower state came from starting with parallel spins."]}, "run_times": {"relaxation_and_ground_state": ["The learned potential PET-MAD, first guess at the structure, which DFT may not use (12 atoms): 10 s on 4 vCPUs (Intel Xeon).", "Our DFT code, r²SCAN single point, 5 runs (12 atoms): from 9 s (192 k-points, light settings) to 21 s (540 k-points) on 4 vCPUs (AMD EPYC), summing to 72 s.", "Our DFT code, r²SCAN relaxation (12 atoms, 216 k-points, 6 steps): 11 s on 16 vCPUs (AMD EPYC).", "Our DFT code, r²SCAN single point with band energies (12 atoms, 270 k-points, bands at 238 k-points): 10 s on 16 vCPUs (AMD EPYC).", "Our DFT code, r²SCAN single point with density of states (12 atoms, 144 k-points, 1,152-point k-mesh for the density of states): 12 s on 16 vCPUs (AMD EPYC).", "Our DFT code, r²SCAN+SOC single point with density of states (12 atoms, 144 k-points, 1,152-point k-mesh for the density of states): 30 s on 16 vCPUs (AMD EPYC).", "Together these used 22 vCPU-minutes."]}}